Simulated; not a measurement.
{"formula": "Y3Zn2Al4", "space_group": "C2/m", "property": "plasma frequency and Fermi velocity", "method": {"name": "r²SCAN", "program": "The DFT code and BoltzTraP2 26.3.1", "known_error": "In our tests on 28 metals, its plasma frequencies missed the measured ones by 13% in the median and were mostly too high, most of all in the magnets Fe and FeSn, at 1.7 and 2.6 times the measured."}, "notes": ["BoltzTraP2 interpolated the bands from 2378 irreducible k-points. The sums over the Fermi surface are at 300 K, without spin–orbit coupling. The plasma frequency is Drude's, unscreened. All electrons are taken to have one mean free path λ, which isn't calculated. Correlations that make electrons heavier are left out."], "values": {"plasma_frequency_eV": 4.14, "rms_fermi_velocity_1e5_m_per_s": 5.26, "resistivity_times_mean_free_path_1e-16_ohm_m2": 16.2, "lowest_plasma_frequency_eV": 3.86, "highest_plasma_frequency_eV": 4.54, "resistivity_times_mean_free_path_along_best_axis_1e-16_ohm_m2": 13.7, "resistivity_times_mean_free_path_along_worst_axis_1e-16_ohm_m2": 18.5}, "structure": {"cell": {"a": 10.569, "b": 4.476, "c": 8.529, "beta": 112.31}, "sites": [["Y", "2a", 0, 0, 0], ["Y", "4i", 0.3317, 0, 0.3363], ["Zn", "4i", 0.3917, 0, 0.7233], ["Al", "4i", 0.049, 0, 0.3799], ["Al", "4i", 0.2732, 0, 0.9357]], "relaxed_in": "r²SCAN", "starting_structure": "a calculated one from the Alexandria database"}, "ground_state": {"method": "r²SCAN", "program": "dft", "energy_above_hull_meV_per_atom": 9, "magnetic_order": "none"}, "notes_on_the_results": {"notes": ["The plasma frequency is 4.54 eV at 5° from the normal to the bc plane, 3.98 along b and 3.86 at 5° from c, with a root mean square of 4.14. On their own k-mesh, these sums have 0.49 states per eV and atom at the Fermi level.", "The resistivity times λ is 13.7 × 10⁻¹⁶ Ω m² at 6° from the normal to the bc plane, 17.3 along b and 18.5 at 6° from c, with a harmonic mean of 16.2."]}, "run_times": {"this_property": ["r²SCAN single point with band energies, 7 runs (9 atoms, 240 k-points): from 6 s (bands at 134 k-points) to 34 s (bands at 2,378 k-points) on 16 vCPUs (AMD EPYC), summing to 1.8 min.", "BoltzTraP2, band interpolation and Boltzmann transport, 4 runs (9 atoms): from 5 s (6 bands, 134 irreducible k-points) to 26 s (7 bands, 2,378 irreducible k-points) on 4 vCPUs (Intel Xeon), summing to 44 s.", "Together these used 31 vCPU-minutes."]}}